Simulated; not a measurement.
{"step": "WCl5* + Si(CH3)3* → WCl4* + SiCl(CH3)3*", "face": "W(110)", "about": "Part of a network of reactions for the thermal atomic layer deposition of W on itself. The slab was cut from the crystal at rev-vdW-DF2's lattice (a = 3.172 Å), and is 6.7 Å thick, with its lowest 50% of atoms held. In rev-vdW-DF2's tests of this slab with Cl, CO and an adatom, a finer k-mesh than the energies' moved an energy of adsorption by up to 0.04 eV (2.1%), a wider cell (where the site was the same) by 0.010 eV (0.5%), and more held layers by 0.02 eV (0.8%), where the percentages are of those energies' mean size.", "method": "Plane-wave PAW DFT in our DFT code. rev-vdW-DF2 made the structures and vibrations, from starts that learned potentials proposed, and r²SCAN+rVV10, optB88-vdW and RPBE are single points on those structures. optB88-vdW is close kin to rev-vdW-DF2, so their agreement shows little, and RPBE has no dispersion, so it binds large fragments too weakly. A star marks what is adsorbed. Each fragment is alone in its cell on a clean face, where a film that grows is crowded and rough. Energies are electronic, with no zero-point energy unless they say so. The slab is W100, with its lowest 50 atoms held, in a cell of 1.78 nm² by 27.5 Å, with a dipole correction. Its k-mesh is 2×2 shifted for structures and 3×3 shifted for energies, which are extrapolated from a Gaussian smearing of 0.2 eV. Each energy had a search for lower electronic states. rev-vdW-DF2's also tested for a magnet, and the other methods have spin only where it found one. Wavenumbers are with the slab held still, so by the reduced mass the stretch of a bond to one of its atoms is too low, by up to about half where that atom is much the lighter. Reactants and products are each at their lowest found, and apart, from runs that aren't among those timed here. For a metal complex that any cycle doses, a whole silane, H2, O2, O3 and N2O, that is only among the forms in which it lands from the gas. Atoms count as bonded within 1.22 times the sum of their covalent radii plus 0.1 Å, and hollows of different stacking aren't told apart.", "search": "The learned potential PET-MAD began 36 scans and 80 guesses with the bonds half made, and refined the lowest. Another learned potential climbed from 32 copies of the lowest tops. DFT tried 1 of the lowest paths, and a lower one may exist. Moves between sites and conformers are taken to be faster than the step. One calculator jumped between all these structures, which is the likely cause of any warning on its trajectory's energy.", "known_errors": ["Against 15 barriers of small molecules on Ru, Rh, Ir and NiAl, derived from measurements (three are those of functionals that match molecular beams, one of them RPBE), the mean absolute error was 0.41 eV (46% of the mean size) in rev-vdW-DF2, 0.50 (55%) in r²SCAN+rVV10, 0.35 (39%) in optB88-vdW and 0.16 (18%) in RPBE. On average rev-vdW-DF2 put the 7 from the gas 0.56 eV (77%) too low, the 5 splittings on the surface 0.29 eV (31%) too low and the 3 recombinations 0.28 eV (22%) too high. In rev-vdW-DF2, 29 differences between them of over 0.2 eV (0.87 on average) were 58% off, and 86% had the right sign. So rev-vdW-DF2 missed our pass mark (0.2 eV and 25%, with differences under 50% off and 85% right in sign). RPBE met it. Trends between faces are barely tested. No measured case had a halogen, a precursor or a large ligand, or was on Mo or a silicide.", "In all 26 whole reactions that were checked against tabulated enthalpies (of metal halides, carbonyls and RuO₄), all four methods put the way from the gaseous precursor to the film too far uphill, by a mean 1.6 to 1.9 eV a molecule (47% to 57% of the mean size). Their spread doesn't show this error, and how it's shared among the steps is unknown.", "A random 162 steps were searched again on PET-MAD alone, about three times as hard and from another seed. In rev-vdW-DF2 its top was over 0.1 eV lower (about 14% of a typical barrier) in 24, and that much higher in 11. Only 10 of the lower ones were converged saddles that lead to the products, and those were at most 0.5 eV lower.", "As a test of the program alone, VASP made r²SCAN+rVV10 single points on the same structures for 1099 steps of smaller fragments without spin. Its barriers differed from our DFT code's by a mean 0.004 eV (0.6% of their mean size), and by at most 0.03."], "outcome": "On the lowest proposed path DFT couldn't converge this step's saddle, so the barrier is only an estimate, which may be too high or too low. The top is no stationary point: DFT relaxed it with its reacting coordinates held where PET-MAD's path was highest, and with springs on any other bond within the adsorbate that was about to part. Its distances from the slab were held too, as a first relaxation slid away from that point or was otherwise unsound. ", "reaction_energy_eV": {"rev-vdW-DF2": 0.65, "r²SCAN+rVV10": 0.85, "optB88-vdW": 0.45, "RPBE": 0.2, "range": "0.65 eV, 121% of their mean size (0.40 eV without RPBE)", "signs": "agree"}, "in_rev-vdW-DF2": {"apart": {"WCl5*": "W to 4 W; Cl to 1 W (×2); Cl to 2 W (×2)", "Si(CH3)3*": "Si to 3 W; C to 1 W (×2); H to 1 W (×2)", "WCl4*": "W to 4 W; Cl to 1 W (×3); Cl to 2 W", "SiCl(CH3)3*": "Cl to 1 W"}, "at_the_top": {"bonds_to_the_slab_Å": {"W1–W(s)": [2.58, 2.67, 2.74, 3.41], "Cl2–W(s)": [2.55, 2.77], "Cl3–W(s)": [2.6, 2.62], "Cl5–W(s)": [2.55, 2.78], "Cl6–W(s)": [2.44, 2.94]}, "own_bonds_Å": {"W1–Cl2": 2.46, "W1–Cl3": 2.62, "W1–Cl4": 2.32, "W1–Cl5": 2.58, "C7–Si11": 1.85, "Si11–C12": 1.85, "Si11–C16": 1.85}, "bader_charge_e": -1.43, "bader_charges_e": {"W1": 0.89, "Cl2": -0.58, "Cl3": -0.57, "Cl4": -0.57, "Cl5": -0.58, "Cl6": -0.6, "C7": -0.81, "Si11": 2.53, "C12": -0.77, "C16": -0.78}, "work_function_eV": {"clean": 5.04, "with_it": 3.88}, "d_band_centre_of_the_bonded_atoms_when_clean_eV": 0.01, "largest_move_of_a_slab_atom_Å": 0.12, "wavenumbers_cm-1": "151i 12 17 35 37 47 56 61 73 77 82 85 104 107 119 124 127 131 147 154 162 172 202 206 208 213 239 244 256 333 582 658 675 687 742 746 783 863 868 1229 1240 1245 1367 1380 1384 1393 1394 1409 2891 2931 2932 2958 3004 3007 3012 3034 3037"}}, "notes": ["SiCl(CH3)3* is taken as it lands from the gas, with no full bond from its Si to the slab. A form with one may be much lower, and may be the one in which it lands on another face.", "Whatever has over nine atoms other than H is in a wider cell than the rest. Each energy is taken against its own cell's clean slab."], "run_times": ["a search for a fragment's poses with the learned potential PET-MAD (106 atoms): 1,003 s on 16 vCPUs (AMD EPYC).", "a search for a step's saddles with the learned potential PET-MAD (119 atoms): 3,877 s on 16 vCPUs (AMD EPYC).", "rev-vdW-DF2 search for a saddle and its ends in our DFT code, with the learned potential PET-MAD choosing the steps (119 atoms): 18,022 s on 16 vCPUs (AMD EPYC).", "rev-vdW-DF2 relaxation of a slab in our DFT code (100 atoms): 89 s on 16 vCPUs (AMD EPYC).", "rev-vdW-DF2 single point on a slab in our DFT code, with a search for lower electronic states, 2 runs (100 atoms): 181 to 1,308 s each on 16 vCPUs (AMD EPYC, Intel Xeon).", "r²SCAN+rVV10 single point on a slab in our DFT code, with a search for lower electronic states, 2 runs (100 to 119 atoms): 459 to 1,417 s each on 16 vCPUs (AMD EPYC, Intel Xeon).", "optB88-vdW single point on a slab in our DFT code, with a search for lower electronic states, 2 runs (100 to 119 atoms): 146 to 369 s each on 16 vCPUs (AMD EPYC, Intel Xeon).", "RPBE single point on a slab in our DFT code, with a search for lower electronic states, 2 runs (100 to 119 atoms): 117 to 161 s each on 16 vCPUs (AMD EPYC, Intel Xeon).", "searches for saddles and their ends with a learned potential, and not DFT (119 atoms): 33 s on one shared H100.", "rev-vdW-DF2 relaxation of a held top in our DFT code, with the learned potential PET-MAD choosing the steps (119 atoms): 444 s on 16 vCPUs (Intel Xeon).", "a run of our DFT code that needed more memory (119 atoms): 536 s on 16 vCPUs (Intel Xeon).", "rev-vdW-DF2 single point on a slab in our DFT code, with a search for lower electronic states (119 atoms): 283 s on 32 vCPUs (AMD EPYC).", "rev-vdW-DF2 force constants of an adsorbate by finite differences in our DFT code, 4 runs (119 atoms): 1,458 to 3,922 s each on 16 vCPUs (AMD EPYC, Intel Xeon)."]}